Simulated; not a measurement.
{"formula": "Na2SO4", "space_group": "Cmcm", "property": "band gap under pressure", "method": {"name": "r²SCAN, from cells of slightly less and more volume with the shape and atoms relaxed, at 0 K", "program": "dft", "known_error": "In our tests of r²SCAN on nine mostly stiff crystals without moments, the gap's dE/d ln V was on average 1.0 eV from the measured one and its dE/dP 7 meV per GPa, though a soft crystal's error per GPa can be many times that."}, "notes": ["The remaining notes are on the crystal's structure and ground state.", "The gap in r²SCAN is typically 20 to 30% too narrow, by our tests."], "values": {"gap_slope_with_pressure_meV_per_GPa": 104, "gap_slope_with_log_volume_eV": -5.09, "least_direct_gap_slope_with_log_volume_eV": -5.29, "hydrostatic_bulk_modulus_GPa": 48.8}, "measured": ["Measured on Na2SO4 (thenardite, Fddd): bulk modulus 43.4 GPa (single crystal, 298 K, adiabatic)."], "structure": {"cell": {"a": 5.599, "b": 8.876, "c": 6.934}, "sites": [["Na", "4a", 0, 0, 0], ["Na", "4c", 0, 0.3112, 0.25], ["S", "4c", 0, 0.65, 0.25], ["O", "8f", 0, 0.2541, 0.5767], ["O", "8g", 0.216, 0.5517, 0.25]], "relaxed_in": "r²SCAN", "starting_structure": "a measured one from the Crystallography Open Database"}, "ground_state": {"method": "r²SCAN", "program": "dft", "energy_above_hull_meV_per_atom": 0, "band_gap_eV": 5.97, "magnetic_order": "none"}, "notes_on_the_results": {"notes": ["With 2% less and more volume (steps of 0.02 in ln V), and the shape and atoms relaxed, the pressure changes by +1.03 and −0.92 GPa, which is a bulk modulus of 48.8 GPa. Each 1% of volume changes a by 0.40%, b by 0.36% and c by 0.23%.", "The r²SCAN gap changes by +102 meV when squeezed and by −101 meV when stretched, so dE/d ln V is −5.09 eV and dE/dP is 104.3 meV per GPa.", "The least direct gap changes by +106 meV when squeezed and by −105 meV when stretched, so its dE/d ln V is −5.29 eV and its dE/dP is 108.4 meV per GPa."]}, "run_times": {"this_property": ["r²SCAN relaxation in a fixed cell, 6 runs (14 atoms, 240 k-points): from 6 s (2 steps) to 15 s (4 steps) on 16 vCPUs (AMD EPYC), summing to 65 s.", "r²SCAN single point with band energies, 3 runs (14 atoms, 60 k-points, bands at 32 k-points): 10 to 13 s each on 4 vCPUs (AMD EPYC), summing to 35 s.", "Together these used 20 vCPU-minutes."]}}